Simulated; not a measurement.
{"formula": "Eu3NbO6", "space_group": "P2_1/c", "property": "surface energy and work function", "of": {"face": "(1 0 -1)", "termination": "O, with O at 0.27 Å and O at 0.58 Å beneath it as cut"}, "method": {"name": "r²SCAN on a slab", "program": "dft", "known_error": "In our r²SCAN tests on four faces of Fe and Ni, work functions were 0.25 to 1.0 eV too low, and Fe's mean surface energy matched measurement; other magnets' are untested."}, "notes": ["The slab was started in the crystal's magnetic order, and no other was tried at the face.", "Its f electrons can settle in other orbitals than the crystal's, which isn't checked directly. In our tests that moved a metal's surface energy by about 0.1 J/m², and made an oxide's far too high.", "The surface stress is rough: in our test on one face of a metal, it went from 0.8 to 1.9 N/m with the mesh and the thickness.", "The moments are sizes, for each element's outermost atoms, however deep those lie. Each is within a sphere whose radius is about 0.4 of its atom's shortest bond, so a change in that bond at the face changes the value by that alone.", "The cut breaks 16.1 Eu–O (2.39 to 2.75 Å) and 4.0 Nb–O (1.99 Å) bonds per nm², for the two new faces together.", "The slab is bare and stoichiometric. A learned potential (PET-OMat) chose its cut and starting positions, from which r²SCAN relaxed it. A reconstruction may have been missed, and no other thickness was tried.", "The remaining notes are on the crystal's structure and ground state.", "r²SCAN can make the volume of a compound of divalent Eu 5% too small.", "r²SCAN puts europium's filled 4f states too high, so the real gap may be much wider than r²SCAN's.", "r²SCAN can choose the wrong magnetic order, or give one to a crystal that really has none."], "caution": "The crystal's structure or ground state is in some doubt; see the notes after the results.", "values": {"surface_energy_J_per_m2": 0.97, "work_function_eV": 3.15, "tensile_surface_stress_averaged_over_directions_N_per_m": 3.1, "outer_atoms_move_out_from_slab_middle_A": {"O": -0.32}, "moment_within_spheres_of_topmost_atoms_μB": {"Eu": 6.41}, "their_moment_within_spheres_in_the_crystal_μB": {"Eu": 6.49}}, "structure": {"cell": {"a": 5.75, "b": 6.009, "c": 10.078, "beta": 124.76}, "sites": [["Eu", "2a", 0, 0, 0], ["Eu", "4e", 0.2633, 0.0567, 0.7456], ["Nb", "2d", 0.5, 0, 0.5], ["O", "4e", 0.1573, 0.0508, 0.274], ["O", "4e", 0.2732, 0.6786, 0.0546], ["O", "4e", 0.3983, 0.2233, 0.07]], "relaxed_in": "r²SCAN", "starting_structure": "a calculated one from the Materials Project", "slab": {"atoms": 40, "thickness_A": 11.5, "surface_cell": {"a": 6.01, "b": 8.28, "gamma": 90.0}}}, "ground_state": {"method": "r²SCAN", "program": "dft", "energy_above_hull_meV_per_atom": 0, "magnetic_order": "ferromagnetic", "kind_of_order_is_decided_in_this_method": false}, "notes_on_the_results": {"notes": ["The remaining notes are on the crystal's structure and ground state.", "Its Eu has a moment of about 6 μB, which marks it as trivalent, or nearly so. The real trivalent ion has no moment in its ground state, since its orbital moment, which is left out here, cancels its spin. r²SCAN also puts its one empty majority-spin 4f level at or just above the Fermi level, which closes any real gap or makes it far too narrow.", "The magnetic order is undecided, since the lowest states are too close to rank with confidence."]}, "run_times": {"this_property": ["The learned potential PET-OMat, first guess at the structure, which DFT may not use (20 atoms): 9 s on 4 vCPUs (AMD EPYC).", "The learned potential PET-OMat, screening and relaxations of candidate slabs, 4 runs (at most 96 atoms): from 99 s (1 face) to 8.2 min (14 faces) on 16 vCPUs (AMD EPYC), summing to 15 min.", "r²SCAN relaxation in a fixed cell, 3 runs (40 atoms, spin-polarised, cell with vacuum, 6 steps): from 2.6 min (30 k-points) to 6.7 min (42 k-points) on 16 vCPUs (AMD EPYC), summing to 13 min.", "r²SCAN single point, 3 runs (40 atoms, spin-polarised, cell with vacuum): from 2.6 min (63 k-points) to 15 min (90 k-points) on 16 vCPUs, summing to 22 min.", "r²SCAN single point, 3 runs (20 atoms, spin-polarised): from 2.1 min (720 k-points) to 2.5 min (756 k-points) on 16 vCPUs, summing to 6.8 min.", "Together these used 15 vCPU-hours.", "These runs were for 3 cuts of its faces together."]}}